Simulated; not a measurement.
{"formula": "CaZnGe2O6", "space_group": "C2/c", "property": "point defect", "of": {"defect": "La on Ca's site"}, "method": {"name": "HSE06 supercell at one k-point, with the atoms held where r²SCAN left them after a search in PBEsol, and corrected for its size", "program": "VASP 6.6.1, with our DFT code for the band gap and the permittivities, and pydefect 0.10.1 for the correction"}, "notes": ["Charges from +1 to −1 were calculated, in a supercell of 80 atoms whose images lie 10.2 Å apart. There, at one mean-value k-point, away from Γ, VASP relaxed eleven defect structures with PBEsol, and then, with r²SCAN, the best at each charge that the defect held. A relaxation stops, often at its first step in the second functional, once it is predicted to gain under 4 meV more in the first or 8 meV in the second, and that gain is counted. One that runs out of steps may have up to 50 meV left. The size correction (after Kumagai and Oba) uses a static permittivity of 9.9 to 10.4 by axis.", "This La has its usual valence at a charge of +1, so at −1 the last electrons may be trapped on the host's atoms beside it. Only the nearest neighbours are listed, so longer bonds may be left out.", "The remaining notes are on the crystal's structure and ground state.", "The gap in r²SCAN is typically 20 to 30% too narrow, by our tests."], "caution": "Some of these results are doubtful; see the notes after them.", "structure": {"cell": {"a": 10.173, "b": 8.958, "c": 5.434, "beta": 105.26}, "sites": [["Ca", "4e", 0, 0.1956, 0.25], ["Zn", "4e", 0, 0.5916, 0.25], ["Ge", "8f", 0.2157, 0.0986, 0.7732], ["O", "8f", 0.1085, 0.4076, 0.1343], ["O", "8f", 0.1372, 0.2631, 0.6564], ["O", "8f", 0.1413, 0.0294, 0.0153]], "relaxed_in": "r²SCAN", "starting_structure": "a measured one from the Crystallography Open Database"}, "values": {"host_band_gap_eV": 4.5, "stable_charges": null, "transition_levels": [{"charges": "+1/-1", "above_valence_band_eV": null, "below_conduction_band_eV": null}]}, "ground_state": {"method": "r²SCAN", "program": "our DFT code", "energy_above_hull_meV_per_atom": 10, "magnetic_order": "none"}, "notes_on_the_results": {"notes": ["VASP then ran HSE06 on two of the defect's structures and on the perfect cell, with the atoms held. Those are the states that were stable in r²SCAN or might become so, with any other spin that lay lowest in PBEsol but that neither of the two could hold, and the hybrid hasn't tested any other charge. The valence-band top is the perfect cell's highest level, moved by r²SCAN's step from its k-point to the true top, and the gap of 4.5 eV is HSE06's by our DFT code.", "The study in r²SCAN has these doubts. At a charge of −1, but for the move of the conduction-band bottom to HSE06's, electrons are bound hardly more deeply than in the perfect crystal, if at all, and may lie on the host. So that charge isn't counted. Whether a charge more negative than 0 is stable isn't known, since that turns on an energy that this method can't give. The hybrid ran only on its structures, so a level beside a charge of −1 isn't settled here either.", "As the Fermi level rises through the gap, the defect's charge seems to go from +1 to −1. (+1/−1) isn't settled: at a charge of 0, the search for a trapped electron found only one that has at most a quarter of its orbital on any one atom, and whose depth this method can't give. Whatever that state's energy, the charges +1 and −1 cross 4.38 eV above the valence-band top and 0.13 eV below the conduction-band bottom, so the donor level is at least that deep. The charge of −1 may not be stable at all, since the state at a charge of 0 may lie lower.", "Counting from the valence-band top, the study from r²SCAN's energies, in the same gap, has (+1/−1) unsettled at 4.27 eV. Not all of that study's levels are settled.", "At a charge of +1, it has 8 O at 2.40 to 2.64 Å, where Ca had 8 O at 2.36 to 2.67 Å. At a charge of −1, it has 8 O at 2.41 to 2.71 Å, where Ca had 8 O at 2.36 to 2.67 Å, and one O atom has moved 1.2 Å away from the defect's site.", "Where La has a partly filled d or f shell, its levels are less sure, since its structures and spins come from semilocal functionals, and a hybrid too can misplace such a shell. At a charge of −1 the extra electrons spread widely from each of the search's usual starting structures that settled in PBEsol, whose conduction band lies too low. So four distorted starting structures were relaxed again at a k-point where that band lies 0.84 eV higher. The lowest structure that kept those electrons localised was relaxed in r²SCAN at the usual k-point, and kept them there too.", "HSE06 often makes so wide a gap too narrow, by a few tenths of an eV or, in the widest, by over 2 eV, so levels may lie further from one edge or both than is given, and one just inside the true gap may be missed."], "on_the_method": {"known_error": "Twenty donors' levels were 0.13 eV from measured ones on average, but the eight deeper than 0.1 eV were 0.3 off and the worst 1.2."}}, "run_times": {"this_property": ["Our DFT code, r²SCAN single point (20 atoms, 45 k-points): 20 s on 4 vCPUs (Intel Xeon Platinum 8488C).", "Our DFT code, HSE06 single point with band energies (20 atoms, 30 k-points, bands at 1 k-point): 74 s on 16 vCPUs (Intel Xeon).", "Our DFT code, r²SCAN single point with band energies (20 atoms, 90 k-points, bands at 4 k-points): 11 s on 4 vCPUs (AMD EPYC).", "Our DFT code, r²SCAN DFPT Γ-point phonons, permittivity and Born charges with their ground state (20 atoms, 45 k-points, further k-points of its own for the field's response): 44 s on 16 vCPUs (AMD EPYC).", "pydefect, finite-size charge corrections, 20 runs: 1 to 3 s each on 4 vCPUs, summing to 45 s.", "Its runs, timed or not, include those on the perfect crystal, and the semilocal search for the defect's structures."]}}